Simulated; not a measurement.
{"material": "amorphous Pr₂Zr₂O₇ on GaN", "family": "amorphous insulators on GaN and silicon carbide", "design": {"channel": "GaN", "host": "Zr", "guest": "Pr", "share": 0.5, "nitrogen": 0}, "what": "one cell of amorphous Pr₂Zr₂O₇", "formula": "Pr18Zr18O63", "method": "Quenched from the melt with the learned potential PET-MAD, which also gave the vibrations, and relaxed with its cell in r²SCAN (our DFT code). The gap with vibrations is from one snapshot, so its difference from the gap at rest is noisy. A gap is at Γ. It passes over one filled level for every 20 anions, and up to as many empty ones that are spread over fewer than ten atoms. The optical permittivity is from r²SCAN in VASP.", "check_against_measurements": {"summary": "Barriers for holes were compared with 18 photoemission values from three groups, mostly of simple oxides on GaN. A change of insulator within one group's values was 0.63 eV off, against 1.03 eV for predicting no change, but among the metal oxides alone it was hardly better than predicting no change. Barriers for electrons failed the same check (1.6 eV off, no better than no change), and oxynitrides, the interface's own dipole and the other properties are unchecked.", "properties": {"barrier for holes": {"bar": "missed, with an error in a change of 0.63 eV, where 0.5 was allowed and predicting no change gives 1.03", "least_change_taken_as_resolved": "0.65 eV"}}, "failed": {"barrier for electrons": "an error in a change of 1.63 eV, against a bar of 0.50 and 1.60 for predicting no change"}}, "known_limit": "Against 12 measured cases on GaN and SiC, ten of this method's conduction edges were within about 0.8 eV, as often high as low. MgO's was about 3 eV too low, and that of an oxide of Al and Ti 1.5 eV too high. So a change in the barrier for electrons between insulators was no better than predicting none. Where our DFT code holds a lanthanide's 4f shell in the core, it uses pslibrary's PAW files with an added f projector. That projector was set by agreement with VASP, so a repeat in VASP isn't wholly independent.", "caveats": ["The learned potential treated Pr as La. DFT has Pr with its 4f shell in the core, so the edges leave out any 4f levels.", "By our own rule, a cell is partly crystallised if its cations' strongest Bragg peak is over half a perfect crystal's. Glassy ones have 0.15 to 0.4 of it, and some lie between.", "The hybrid's gaps of these glasses can miss those of real films by about 2 eV either way. Silica's is 9.9 eV against a measured 8.9 (Afanas'ev and Stesmans, 2000), and MgO's barriers on GaN are 2.3 eV for holes and 0.1 for electrons, against a measured 1.2 and 2.8 (Supardan and colleagues, 2019)."], "quench_ps": 13.8, "partly_crystallised": false, "density_g_cm3": 6.112, "optical_permittivity_zz": 4.481, "gap_ev": {"r2scan": 4.206, "hse06": 5.27, "dielectric_dependent_pbe0": 5.782, "dielectric_dependent_pbe0_with_vibrations": 5.367}, "cations": {"Pr": {"anions_around": 7.833, "median_bond_angstrom": 2.516}, "Zr": {"anions_around": 6.167, "median_bond_angstrom": 2.111}}, "largest_force_left_ev_angstrom": 0.022, "structure_from_learned_potential": {"lattice_angstrom": [[11.301, 0.0, 0.0], [0.0, 11.301, 0.0], [0.0, 0.0, 11.301]], "sites_fractional": [["O", 0.7797, 0.7893, 0.127], ["Pr", 0.781, 0.7596, 0.6772], ["Pr", 0.4525, 0.8111, 0.7817], ["Pr", 0.8878, 0.6039, 0.4152], ["O", 0.2632, 0.971, 0.8035], ["O", 0.3457, 0.7455, 0.9948], ["O", 0.5079, 0.8401, 0.1864], ["Pr", 0.143, 0.6567, 0.9614], ["Pr", 0.5357, 0.1742, 0.0751], ["Zr", 0.6319, 0.8881, 0.0374], ["O", 0.6936, 0.9602, 0.6827], ["O", 0.3366, 0.7234, 0.3576], ["Pr", 0.4476, 0.172, 0.7825], ["Zr", 0.7307, 0.2998, 0.5938], ["O", 0.5121, 0.0975, 0.3853], ["O", 0.7301, 0.5026, 0.9988], ["O", 0.8305, 0.2099, 0.466], ["O", 0.9178, 0.9219, 0.7142], ["Zr", 0.7251, 0.329, 0.9217], ["O", 0.5179, 0.8727, 0.4398], ["Zr", 0.1585, 0.8397, 0.3546], ["Pr", 0.2882, 0.9779, 0.017], ["O", 0.1109, 0.0925, 0.0694], ["O", 0.0924, 0.6822, 0.4093], ["O", 0.1297, 0.5558, 0.7737], ["Zr", 0.2698, 0.9684, 0.6041], ["O", 0.5819, 0.1898, 0.6077], ["Zr", 0.5871, 0.0138, 0.5434], ["O", 0.6304, 0.7348, 0.9314], ["Pr", 0.1528, 0.1509, 0.2662], ["O", 0.8351, 0.7972, 0.4763], ["O", 0.2723, 0.9765, 0.4087], ["Zr", 0.0721, 0.9411, 0.8063], ["O", 0.7351, 0.3968, 0.7483], ["O", 0.2398, 0.5788, 0.1658], ["O", 0.3049, 0.4843, 0.9284], ["O", 0.613, 0.653, 0.389], ["Pr", 0.9364, 0.9654, 0.0857], ["O", 0.1263, 0.2903, 0.7942], ["O", 0.3368, 0.3319, 0.6742], ["O", 0.3124, 0.142, 0.5716], ["O", 0.8699, 0.6523, 0.8334], ["Zr", 0.1301, 0.6965, 0.614], ["O", 0.9641, 0.0775, 0.8934], ["O", 0.3684, 0.0856, 0.1876], ["O", 0.1292, 0.7782, 0.7704], ["Pr", 0.6977, 0.8333, 0.3238], ["O", 0.778, 0.9398, 0.9438], ["O", 0.4289, 0.5976, 0.7627], ["Pr", 0.9148, 0.4087, 0.1435], ["O", 0.5761, 0.7309, 0.63], ["O", 0.5024, 0.9748, 0.9505], ["Zr", 0.1683, 0.2326, 0.6274], ["O", 0.0774, 0.1719, 0.4676], ["O", 0.9173, 0.3329, 0.9295], ["O", 0.6651, 0.1621, 0.8689], ["O", 0.9638, 0.605, 0.0645], ["O", 0.1186, 0.3304, 0.0827], ["O", 0.7646, 0.4909, 0.272], ["Pr", 0.7178, 0.1881, 0.2983], ["O", 0.6706, 0.0183, 0.1656], ["O", 0.7324, 0.0098, 0.4288], ["O", 0.5181, 0.326, 0.2317], ["O", 0.014, 0.4584, 0.3311], ["O", 0.2651, 0.3191, 0.3138], ["Zr", 0.0645, 0.2299, 0.9462], ["Zr", 0.2931, 0.4887, 0.744], ["Zr", 0.7956, 0.0549, 0.7991], ["Zr", 0.4173, 0.9596, 0.3035], ["O", 0.3507, 0.189, 0.965], ["Pr", 0.5187, 0.5531, 0.9436], ["Zr", 0.3698, 0.7047, 0.1714], ["O", 0.946, 0.2335, 0.2655], ["Pr", 0.9512, 0.4602, 0.7327], ["O", 0.441, 0.5064, 0.4273], ["Pr", 0.22, 0.517, 0.3775], ["O", 0.3322, 0.7951, 0.6047], ["Pr", 0.3185, 0.3788, 0.1026], ["O", 0.4517, 0.988, 0.6647], ["O", 0.1165, 0.8702, 0.5377], ["Pr", 0.4333, 0.2824, 0.4485], ["O", 0.8452, 0.182, 0.6857], ["O", 0.2604, 0.577, 0.5776], ["O", 0.0936, 0.3815, 0.5627], ["O", 0.1102, 0.0629, 0.6686], ["O", 0.6343, 0.3518, 0.439], ["O", 0.4913, 0.5676, 0.1599], ["Zr", 0.5894, 0.4868, 0.3051], ["O", 0.8586, 0.4271, 0.537], ["O", 0.7411, 0.2644, 0.0928], ["O", 0.2604, 0.8657, 0.1997], ["Zr", 0.8088, 0.6588, 0.9947], ["Zr", 0.4613, 0.6871, 0.4977], ["Pr", 0.9329, 0.0103, 0.5169], ["O", 0.9628, 0.634, 0.6107], ["O", 0.5425, 0.3486, 0.9417], ["O", 0.0283, 0.947, 0.2997], ["O", 0.0749, 0.8679, 0.9784], ["Zr", 0.9717, 0.3169, 0.4344]]}, "structure_after_r2scan": {"lattice_angstrom": [[11.065, 0.004, 0.078], [0.004, 11.569, -0.098], [0.078, -0.098, 11.009]], "sites_fractional": [["O", 0.7836, 0.7926, 0.1296], ["Pr", 0.7864, 0.7755, 0.688], ["Pr", 0.4407, 0.8117, 0.7883], ["Pr", 0.8792, 0.6019, 0.4167], ["O", 0.2616, 0.9674, 0.8056], ["O", 0.3371, 0.7528, 0.984], ["O", 0.5133, 0.8373, 0.1853], ["Pr", 0.1354, 0.6667, 0.9631], ["Pr", 0.5412, 0.1644, 0.0807], ["Zr", 0.6316, 0.8826, 0.0332], ["O", 0.7159, 0.986, 0.6582], ["O", 0.3478, 0.7103, 0.3513], ["Pr", 0.4273, 0.1712, 0.784], ["Zr", 0.714, 0.3161, 0.6045], ["O", 0.516, 0.1004, 0.3784], ["O", 0.7452, 0.49, 0.9917], ["O", 0.8289, 0.2076, 0.503], ["O", 0.9211, 0.9314, 0.7121], ["Zr", 0.7316, 0.3132, 0.9169], ["O", 0.5184, 0.8818, 0.4428], ["Zr", 0.1473, 0.8397, 0.344], ["Pr", 0.2832, 0.9733, 0.0238], ["O", 0.1052, 0.0911, 0.0735], ["O", 0.0825, 0.6847, 0.3955], ["O", 0.1257, 0.5482, 0.7882], ["Zr", 0.2709, 0.9645, 0.601], ["O", 0.5724, 0.1984, 0.6125], ["Zr", 0.584, 0.0255, 0.5398], ["O", 0.6251, 0.725, 0.9361], ["Pr", 0.1593, 0.1723, 0.2597], ["O", 0.8382, 0.8015, 0.4777], ["O", 0.2664, 0.9699, 0.4074], ["Zr", 0.0709, 0.9408, 0.8117], ["O", 0.6915, 0.4262, 0.7547], ["O", 0.2443, 0.5812, 0.1459], ["O", 0.3412, 0.4835, 0.8998], ["O", 0.6199, 0.6493, 0.3974], ["Pr", 0.9207, 0.9746, 0.0914], ["O", 0.1831, 0.238, 0.8126], ["O", 0.3318, 0.3353, 0.6481], ["O", 0.3205, 0.1333, 0.5712], ["O", 0.8742, 0.6618, 0.8474], ["Zr", 0.1202, 0.7028, 0.6047], ["O", 0.9588, 0.0822, 0.8962], ["O", 0.3614, 0.0791, 0.1948], ["O", 0.1223, 0.7785, 0.7692], ["Pr", 0.6976, 0.8331, 0.3278], ["O", 0.7739, 0.9308, 0.9243], ["O", 0.4328, 0.5934, 0.7033], ["Pr", 0.9198, 0.4055, 0.1434], ["O", 0.5855, 0.7464, 0.6391], ["O", 0.4941, 0.9615, 0.9533], ["Zr", 0.1704, 0.2222, 0.6289], ["O", 0.0829, 0.1788, 0.4639], ["O", 0.9373, 0.3417, 0.9279], ["O", 0.646, 0.1466, 0.8849], ["O", 0.966, 0.6015, 0.0803], ["O", 0.1313, 0.3232, 0.0939], ["O", 0.7661, 0.4964, 0.2643], ["Pr", 0.7252, 0.1899, 0.3058], ["O", 0.6867, 0.0158, 0.1547], ["O", 0.7368, 0.0141, 0.4137], ["O", 0.5224, 0.3257, 0.2269], ["O", 0.0161, 0.4534, 0.3463], ["O", 0.2739, 0.3303, 0.3111], ["Zr", 0.0743, 0.2259, 0.9528], ["Zr", 0.2874, 0.4888, 0.723], ["Zr", 0.7914, 0.0628, 0.8029], ["Zr", 0.4162, 0.9543, 0.3044], ["O", 0.3579, 0.1867, 0.9836], ["Pr", 0.5497, 0.5337, 0.8809], ["Zr", 0.3802, 0.6995, 0.1588], ["O", 0.9357, 0.2384, 0.279], ["Pr", 0.9343, 0.4759, 0.7458], ["O", 0.4422, 0.5031, 0.4298], ["Pr", 0.2232, 0.5255, 0.356], ["O", 0.3277, 0.7913, 0.6036], ["Pr", 0.3466, 0.3866, 0.0846], ["O", 0.4563, 0.9855, 0.6713], ["O", 0.1113, 0.8673, 0.5314], ["Pr", 0.433, 0.2854, 0.4451], ["O", 0.8135, 0.2348, 0.7499], ["O", 0.2357, 0.5745, 0.5641], ["O", 0.0688, 0.3657, 0.6068], ["O", 0.1107, 0.0558, 0.6613], ["O", 0.6374, 0.3511, 0.4352], ["O", 0.4959, 0.5598, 0.1505], ["Zr", 0.588, 0.4874, 0.2991], ["O", 0.8456, 0.4352, 0.5453], ["O", 0.7575, 0.2564, 0.089], ["O", 0.2643, 0.8562, 0.1988], ["Zr", 0.8085, 0.6502, 0.0109], ["Zr", 0.4633, 0.6756, 0.5124], ["Pr", 0.93, 0.0015, 0.5062], ["O", 0.9517, 0.6399, 0.6154], ["O", 0.5467, 0.343, 0.9514], ["O", 0.0135, 0.9439, 0.2956], ["O", 0.0689, 0.8697, 0.9852], ["Zr", 0.967, 0.319, 0.4528]]}, "run_times": ["r²SCAN and HSE06 on the channel's crystal in our DFT code (4 atoms): 11 s on 16 vCPUs (Intel Xeon).", "melt, quench and vibrations of the glass with PET-MAD, 6 runs (99 atoms): 1,091 to 2,233 s each on 4 vCPUs (AMD EPYC, Intel Xeon).", "r²SCAN relaxation of the glass in our DFT code, 6 runs (99 atoms): 152 to 2,165 s each on 16 vCPUs (AMD EPYC, Intel Xeon).", "levels of the glass in our DFT code, once with HSE06 and twice with dielectric-dependent PBE0, 6 runs (99 atoms): 219 to 411 s each on 16 vCPUs (AMD EPYC, Intel Xeon).", "melt and quench of the insulator on the channel with PET-MAD, 10 runs (276 atoms): 781 to 1,688 s each on 16 vCPUs (AMD EPYC, Intel Xeon).", "r²SCAN relaxation of the stack in our DFT code, 10 runs (366 atoms): 425 to 1,425 s each on 16 vCPUs (Intel Xeon)."]}